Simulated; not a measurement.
{"formula": "IrSn3Ge", "space_group": "C2/m", "property": "electric field gradients and quadrupole couplings", "method": {"name": "r²SCAN", "program": "dft", "known_error": "These runs use's own PAW data, which differ from the ground state's."}, "notes": ["The gradients are for atoms at rest. Vzz is the tensor's principal value of largest size. A coupling is the size of eQVzz/h, for the isotope's tabulated quadrupole moment Q (Stone, IAEA, INDC(NDS)-0833, 2021). A site's number counts its element's sites in the structure's order.", "Spin–orbit coupling is left out, which can move the gradients at and beside Ir and Sn. In our tests it moved some heavy elements' by next to nothing, and Bi's in Bi₂Se₃ by over half.", "The remaining notes are on the crystal's structure and ground state.", "r²SCAN puts grey tin, the reference for Sn, about 0.1 eV per atom too far below white tin, the metal (against the real difference in Mehl et al., arXiv:2010.07168). So a metal's formation energy can be about 0.1 eV too high for each Sn atom, as our fit to measured intermetallics also finds, with a wide scatter. That changes its energy above the hull only where elemental Sn is a competing phase."], "caution": "Some of these results are doubtful; see the notes after them.", "structure": {"cell": {"a": 10.467, "b": 8.504, "c": 6.389, "beta": 127.81}, "sites": [["Ir", "4i", 0.2366, 0, 0.1161], ["Sn", "4i", 0.4464, 0, 0.6784], ["Sn", "8j", 0.2286, 0.1915, 0.7501], ["Ge", "4i", 0.0562, 0, 0.2601]], "relaxed_in": "r²SCAN", "starting_structure": "a calculated one from the Alexandria database"}, "values": {"sites": {"Ir": {"Vzz_1e21_V_per_m2": -7.27, "asymmetry": 0.29, "Vzz_axis": "towards a neighbouring Sn", "isotope": "191Ir", "quadrupole_coupling_size_MHz": 143, "highest_NQR_line_MHz": 72.7}, "Sn1": {"Vzz_1e21_V_per_m2": -16.1, "asymmetry": 0.87}, "Sn2": {"Vzz_1e21_V_per_m2": 17.5, "asymmetry": 0.63}, "Ge": {"Vzz_1e21_V_per_m2": 15.8, "asymmetry": 0.79, "isotope": "73Ge", "quadrupole_coupling_size_MHz": 74.9, "highest_NQR_line_MHz": 11.8}}}, "ground_state": {"method": "r²SCAN", "program": "dft", "energy_above_hull_meV_per_atom": 131, "magnetic_order": "none"}, "notes_on_the_results": {"notes": ["By Löwdin's projections in the DFT code, Ir's d orbitals hold 8.13 electrons, and dxy + dx²−y² − (dxz + dyz)/2 − dz² is +0.04, with z along the axis of Vzz. These counts move charge from anions to cations, so they compare only between sites with like neighbours, and to about 0.03 electron. A positive imbalance makes Vzz more positive, but uneven p orbitals, which aren't counted, often outweigh it.", "The gradient at Ir is less sure than the known error says.", "At Sn1, Sn2 and Ge, a coarser mesh of k-points may change the gradient by up to a quarter, or by 0.04 × 10²¹ V/m² where it is small.", "Where the asymmetry is near 1, Vzz's sign and axis say little."]}, "run_times": {"this_property": ["r²SCAN single point with electric field gradients (10 atoms, 1,872 k-points): 2.2 min on 16 vCPUs (Intel Xeon).", "r²SCAN single point with electric field gradients on a coarser k-mesh as a check (10 atoms, 800 k-points): 94 s on 4 vCPUs (Intel Xeon).", "r²SCAN single point (10 atoms, 384 k-points): 17 s on 16 vCPUs (AMD EPYC).", "Together these used 46 vCPU-minutes."]}}